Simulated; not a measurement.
{"formula": "Y2Ni4GeAs3", "space_group": "P-4m2", "property": "relaxed structure and formation energy", "method": {"name": "r²SCAN", "program": "dft", "known_error": "On compounds other than oxides and halides in our tests, it missed measured formation enthalpies by 0.06 eV per atom and volumes by 1.6% on average. Its competing phases and elements may have used any of our builds. Put on one zero, their energies agreed within 0.13 meV per atom in nine of ten, but about one magnetic run in fifty ended in another state."}, "notes": ["A learned potential took the relaxation's first steps, and DFT finished it. No distortion of lower symmetry was looked for, except any that an order of spins or orbitals brings, so the crystal may be unstable against one.", "The hull is built from a list of measured and predicted phases of these elements, in the same method. Most of those were relaxed by a learned potential and then loosely by DFT, which in a few left the potential's cell as it was.", "In our tests the cohesive energies of 22 transition metals missed by 0.4 eV per atom on average, and a compound carries its elements' errors in proportion.", "The states at the Fermi level are averaged over about 0.1 eV.", "A label such as Ni1 counts that element's sites, in the structure's order.", "Our list of phases has no other structure of this formula, so none was compared."], "values": {"formation_energy_eV_per_atom": -0.833, "energy_above_hull_meV_per_atom": 57, "cohesive_energy_eV_per_atom": 4.77, "band_gap_eV": 0.0, "states_at_fermi_level_per_eV_per_atom": 0.45, "unenhanced_sommerfeld_coefficient_mJ_per_K2_per_mol_of_atoms": 1.06, "density_g_per_cm3": 7.48, "volume_Å3_per_atom": 15.76, "magnetic_order": "none", "dimensions_of_bonding": 3, "is_polar": false, "nearest_neighbours_Å": {"Ni–As": 2.32, "Ni–Ge": 2.36, "Y–As": 3.07}, "neighbours": {"Y": "6 As (4 at 3.07 and 2 at 3.17 Å), 8 Ni (4 at 3.11 and 4 at 3.12 Å) and 2 Ge at 3.17 Å [YAs₆ trigonal prism; 1 more As at 3.62 Å]", "Ni1 and Ni2": "4 As at 2.39 Å, 4 Ni at 2.87 Å and 4 Y at 3.11 Å [NiAs₄ tetrahedron, angles 106 to 116°]", "Ni3": "3 As (1 at 2.32 and 2 at 2.36 Å), 2 Ge at 2.36 Å and 4 Y at 3.12 Å", "Ge": "4 Ni at 2.36 Å, 4 As at 2.87 Å and 4 Y at 3.17 Å", "As1": "4 Ni at 2.36 Å, 4 Ge at 2.87 Å and 4 Y at 3.17 Å", "As2": "5 Ni (1 at 2.32 and 4 at 2.39 Å) and 4 Y at 3.07 Å"}, "lowest_mixture_of_other_formulas": [{"formula": "YAs", "space_group": "Fm-3m", "share_of_atoms": 0.4, "formation_energy_eV_per_atom": -1.816, "structure_is_from": "the Materials Project"}, {"formula": "Ni3Ge", "space_group": "Pm-3m", "share_of_atoms": 0.287, "formation_energy_eV_per_atom": -0.244, "structure_is_from": "the Materials Project"}, {"formula": "Ni11As8", "space_group": "P4_12_12", "share_of_atoms": 0.237, "formation_energy_eV_per_atom": -0.309, "structure_is_from": "the Materials Project"}, {"formula": "Ni5Ge3", "space_group": "C2/c", "share_of_atoms": 0.075, "formation_energy_eV_per_atom": -0.27, "structure_is_from": "the Materials Project"}], "energy_above_that_mixture_meV_per_atom": 57}, "structure": {"cell": {"a": 4.055, "c": 9.583}, "sites": [["Y", "2g", 0, 0.5, 0.2462], ["Ni", "1a", 0, 0, 0], ["Ni", "1b", 0.5, 0.5, 0], ["Ni", "2g", 0, 0.5, 0.6266], ["Ge", "1c", 0.5, 0.5, 0.5], ["As", "1d", 0, 0, 0.5], ["As", "2g", 0, 0.5, 0.8684]], "relaxed_in": "r²SCAN", "before_relaxation": {"source": "a calculated one from the Alexandria database", "space_group": "P-4m2", "cell": {"a": 4.064, "c": 9.777}, "sites": [["Y", "2g", 0, 0.5, 0.2447], ["Ni", "1a", 0, 0, 0], ["Ni", "1b", 0.5, 0.5, 0], ["Ni", "2g", 0, 0.5, 0.6291], ["Ge", "1c", 0.5, 0.5, 0.5], ["As", "1d", 0, 0, 0.5], ["As", "2g", 0, 0.5, 0.8675]]}}, "notes_on_the_results": {"notes": ["Through its 6 As, Y shares faces with 2 Y, edges with 2 Y, 9 Ni and 2 Ge, and corners with 8 Y (Y–As–Y 126 to 138°), 10 Ni and 4 Ge. Through their 4 As, Ni1 and Ni2 each share edges with 4 Y and 4 Ni, and corners with 8 Y and 8 Ni (Ni–As–Ni 116 to 122°). Through its 3 As, Ni3 shares edges with 5 Y and 2 Ge, and corners with 2 Y, 10 Ni (Ni–As–Ni 105 to 122°) and 4 Ge. Through its 4 As, Ge shares edges with 4 Y, 4 Ni and 4 Ge, and corners with 8 Y, 8 Ni and 4 Ge (Ge–As–Ge 180°).", "The formation energy is relative to hcp Y (ferromagnetic in r²SCAN, unlike the real metal; the moments lower that metal by about 40 meV per Y atom), ferromagnetic fcc Ni, diamond Ge and black As (not its usual form).", "No lower state came from starting with parallel or opposed spins."]}, "run_times": {"relaxation_and_ground_state": ["The learned potential PET-OMat, first guess at the structure, which DFT may not use (10 atoms): 9 s on 4 vCPUs (Intel Xeon).", "r²SCAN single point, 12 runs: from 17 s (10 atoms, 64 k-points, spin-polarised) to 59 s (20 atoms, 98 k-points, spin-polarised, light settings) on 4 vCPUs (Intel Xeon), summing to 6.0 min.", "r²SCAN single point (20 atoms, 108 k-points, spin-polarised, light settings): 42 s on 16 vCPUs (Intel Xeon).", "r²SCAN relaxation (10 atoms, 256 k-points, 6 steps): 23 s on 16 vCPUs (Intel Xeon).", "r²SCAN single point with band energies (10 atoms, 294 k-points, bands at 148 k-points): 16 s on 16 vCPUs (Intel Xeon).", "Together these used 46 vCPU-minutes."]}}